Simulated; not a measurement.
{"formula": "Au3Sb2", "space_group": "Ibam", "property": "Mössbauer parameters", "of": {"nucleus": "197Au"}, "method": {"name": "r²SCAN", "program": "dft", "known_error": "Those of linear gold(I) were 11 to 38% too small, and those of square-planar gold(III) up to 1.9 mm/s off, most of all where the measured one is near zero."}, "notes": ["Spin–orbit coupling is left out, which can move the gradients at and beside Au and Sb. In our tests it moved some heavy elements' by next to nothing, and Bi's in Bi₂Se₃ by over half."], "values": {"sites": {"Au1": {"isomer_shift_mm_per_s": null, "quadrupole_splitting_mm_per_s": 0.71, "Vzz_1e21_V_per_m2": 6.67, "asymmetry": 0.08, "Vzz_axis": "along b"}, "Au2": {"isomer_shift_mm_per_s": null, "quadrupole_splitting_mm_per_s": -0.78, "Vzz_1e21_V_per_m2": -7.34, "asymmetry": 0.05, "Vzz_axis": "at 32° to its shortest bond (to Sb)"}}}, "structure": {"cell": {"a": 6.682, "b": 11.425, "c": 5.907}, "sites": [["Au", "4a", 0, 0, 0.25], ["Au", "8j", 0.1935, 0.3778, 0], ["Sb", "8j", 0.2131, 0.64, 0]], "relaxed_in": "r²SCAN", "starting_structure": "a calculated one from the Alexandria database"}, "ground_state": {"method": "r²SCAN", "program": "dft", "energy_above_hull_meV_per_atom": 55, "magnetic_order": "none"}, "notes_on_the_results": {"notes": ["The parameters are for atoms at rest. Velocities are for the γ ray of 77.3 keV. The splitting has the sign of eQVzz, for the ground level's tabulated quadrupole moment Q of +547 mb (Stone, IAEA, INDC(NDS)-0833, 2021). A site's number counts its element's sites in the structure's order.", "At Au1 the isomer shift comes out as +0.25 mm/s.", "At Au2 the isomer shift comes out as +2.18 mm/s.", "By Löwdin's projections in the DFT code, Au1's d orbitals hold 9.69 electrons, and dxy + dx²−y² − (dxz + dyz)/2 − dz² is −0.01, with z along the axis of Vzz; Au2's d orbitals hold 9.67 electrons, and dxy + dx²−y² − (dxz + dyz)/2 − dz² is +0.01, with z along the axis of Vzz. These counts move charge from anions to cations, so they compare only between sites with like neighbours, and to about 0.03 electron. A positive imbalance makes Vzz more positive, but uneven p orbitals, which aren't counted, often outweigh it.", "The isomer shift is against a source in Pt, from the density at the nucleus by a straight line that is fitted to the measured shifts of 12 sites. It misses those by nearly a fifth of their range, so the shift isn't given as a value."]}, "run_times": {"this_property": ["r²SCAN single point with electric field gradients (10 atoms, 1,944 k-points): 35 s on 16 vCPUs (Intel Xeon).", "r²SCAN single point with electric field gradients on a coarser k-mesh as a check (10 atoms, 864 k-points): 2.8 min on 4 vCPUs (Intel Xeon).", "r²SCAN single point (10 atoms, 432 k-points): 63 s on 4 vCPUs (Intel Xeon).", "Together these used 25 vCPU-minutes."]}}